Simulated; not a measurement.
{"formula": "C10H8O2", "space_group": "P2_1", "property": "band gap under pressure", "method": {"name": "r²SCAN+rVV10, from cells of slightly less and more volume with the shape and atoms relaxed, at 0 K", "program": "dft", "known_error": "In our tests of r²SCAN on nine mostly stiff crystals without moments, the gap's dE/d ln V was on average 1.0 eV from the measured one and its dE/dP 7 meV per GPa, though a soft crystal's error per GPa can be many times that."}, "notes": ["Its molecules, chains or layers are only weakly bound to one another, so the modulus, and any slope per GPa, is rough.", "The remaining notes are on the crystal's structure and ground state.", "In a crystal of molecules, the gap in r²SCAN+rVV10 was typically 35 to 45% narrower than by G₀W₀ in our tests."], "caution": "Some of these results are doubtful; see the notes after them.", "structure": {"cell": {"a": 3.886, "b": 15.958, "c": 5.838, "beta": 95.28}, "sites": [["C", "2a", 0.0086, 0, 0.3774], ["C", "2a", 0.0285, 0.1478, 0.497], ["C", "2a", 0.0734, 0.4173, 0.5845], ["C", "2a", 0.0723, 0.5616, 0.4661], ["C", "2a", 0.2348, 0.3951, 0.3886], ["C", "2a", 0.2398, 0.5402, 0.2697], ["C", "2a", 0.2518, 0.6863, 0.167], ["C", "2a", 0.3164, 0.4555, 0.2327], ["C", "2a", 0.3295, 0.6062, 0.1205], ["C", "2a", 0.3396, 0.761, 0.0346], ["H", "2a", 0.0067, 0.3691, 0.7027], ["H", "2a", 0.1385, 0.0185, 0.2289], ["H", "2a", 0.1056, 0.7937, 0.9653], ["H", "2a", 0.4931, 0.8045, 0.1472], ["H", "2a", 0.2961, 0.3297, 0.362], ["H", "2a", 0.5153, 0.2422, 1.1074], ["H", "2a", 0.4469, 0.4386, 0.0828], ["H", "2a", 0.4652, 0.5936, 0.9702], ["O", "2a", 0.0774, 0.7068, 0.3522], ["O", "2a", 0.2003, 0.1726, 0.3474]], "relaxed_in": "r²SCAN+rVV10", "starting_structure": "a measured one from the Crystallography Open Database"}, "values": {"gap_slope_with_pressure_meV_per_GPa": -63.2, "gap_slope_with_log_volume_eV": 0.8, "least_direct_gap_slope_with_log_volume_eV": 0.5, "hydrostatic_bulk_modulus_GPa": 12.7}, "ground_state": {"method": "r²SCAN+rVV10", "program": "dft", "energy_above_hull_meV_per_atom": 183, "band_gap_eV": 3.0, "magnetic_order": "none"}, "notes_on_the_results": {"notes": ["With 2% less and more volume (steps of 0.02 in ln V), and the shape and atoms relaxed, the pressure changes by +0.27 and −0.23 GPa, which is a bulk modulus of 12.7 GPa. Each 1% of volume changes a by 0.50%, b by 0.20% and c by 0.28%, and the angles too.", "The r²SCAN+rVV10 gap changes by −17 meV when squeezed and by +15 meV when stretched, so dE/d ln V is 0.80 eV and dE/dP is −63.2 meV per GPa.", "The least direct gap changes by −9 meV when squeezed and by +11 meV when stretched, so its dE/d ln V is 0.50 eV and its dE/dP is −39.4 meV per GPa.", "A slope of under 1 eV in the volume is within the method's error, so even its sign is unsure.", "The remaining notes are on the crystal's structure and ground state.", "Its volume ends 7% smaller than in the measured structure from which it began. The calculation leaves out thermal and zero-point expansion."]}, "run_times": {"this_property": ["r²SCAN+rVV10 relaxation in a fixed cell, 9 runs (40 atoms, 120 k-points): from 17 s (2 steps) to 91 s (9 steps) on 16 vCPUs, summing to 7.6 min.", "r²SCAN+rVV10 single point with band energies, 3 runs (40 atoms, 24 k-points, bands at 49 k-points): 7 to 17 s each on 16 vCPUs, summing to 40 s.", "Together these used 2.2 vCPU-hours."]}}